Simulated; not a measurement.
{"formula": "Tl4CrBr6", "space_group": "P4/mnc", "property": "electric field gradients and quadrupole couplings", "method": {"name": "r²SCAN+U+rVV10 (U = 1 eV on Cr)", "program": "dft", "known_error": "In our tests on 74 crystals, none a known magnet or with a U, 83 quadrupole couplings lay typically 10% from the measured ones, but small ones can be far off, and in four salts with nearly degenerate d orbitals Fe's Mössbauer splittings were mostly 1.6 to 3 times too large."}, "notes": ["The gradients are for atoms at rest. Vzz is the tensor's principal value of largest size. A coupling is the size of eQVzz/h, for the isotope's tabulated quadrupole moment Q (Stone, IAEA, INDC(NDS)-0833, 2021). A site's number counts its element's sites in the structure's order.", "Spin–orbit coupling is left out, which can move the gradients at and beside Tl. In our tests it moved some heavy elements' by next to nothing, and Bi's in Bi₂Se₃ by over half.", "We haven't compared a gradient at Tl with measurement, so the known error doesn't cover it.", "The gradients are those of the magnetic state, whose order, uneven filling of the orbitals or slight distortion can give a site a gradient or an asymmetry that the structure's symmetry forbids. Where it makes a site's atoms differ, the largest is given. An NQR line leaves out the hyperfine field of that order, which would split it.", "The remaining notes are on the crystal's structure and ground state.", "In our tests on five chlorides and bromides, the gap in r²SCAN with a U was up to 1.5 eV too narrow.", "r²SCAN+U+rVV10 can choose the wrong magnetic order, or give one to a crystal that really has none."], "caution": "The crystal's structure or ground state is in some doubt; see the notes after the results.", "values": {"sites": {"Tl": {"Vzz_1e21_V_per_m2": 5.23, "asymmetry": 0.72}, "Cr": {"Vzz_1e21_V_per_m2": 8.1, "asymmetry": 0.0, "isotope": "53Cr", "quadrupole_coupling_size_MHz": 29.4, "highest_NQR_line_MHz": 14.7}, "Br1": {"Vzz_1e21_V_per_m2": 11.1, "asymmetry": 0.0, "Vzz_axis": "along c (towards a neighbouring Cr)", "isotope": "79Br", "quadrupole_coupling_size_MHz": 82.8, "highest_NQR_line_MHz": 41.4}, "Br2": {"Vzz_1e21_V_per_m2": 4.29, "asymmetry": 0.29, "Vzz_axis": "at right angles to c (towards a neighbouring Cr)", "isotope": "79Br", "quadrupole_coupling_size_MHz": 32.0, "highest_NQR_line_MHz": 16.2}}}, "structure": {"cell": {"a": 8.595, "c": 9.099}, "sites": [["Tl", "8g", 0.1445, 0.6445, 0.25], ["Cr", "2a", 0, 0, 0], ["Br", "4e", 0, 0, 0.2785], ["Br", "8h", 0.1389, 0.2957, 0]], "relaxed_in": "r²SCAN+U+rVV10 (U = 1 eV on Cr)", "starting_structure": "a calculated one from the Alexandria database"}, "ground_state": {"method": "r²SCAN+U+rVV10", "program": "dft", "energy_above_hull_meV_per_atom": 0, "magnetic_order": "antiferromagnetic", "kind_of_order_is_decided_in_this_method": false}, "notes_on_the_results": {"notes": ["By Löwdin's projections, Br1's p orbital along the axis of Vzz holds 1.76 electrons, and the two across it 1.80 each on average; Br2's p orbital along the axis of Vzz holds 1.81 electrons, and the two across it 1.79 each on average. These counts move charge from anions to cations, so they compare only between sites with like neighbours, and to about 0.03 electron. In our tests an imbalance of under 0.2 electron followed the gradient poorly.", "The remaining notes are on the crystal's structure and ground state.", "The magnetic order is undecided, since the lowest states are too close to rank with confidence. The spins lie 7.6 Å or more apart and hardly couple, so they would be paramagnetic at all but the lowest temperatures.", "The gap depends on the order: in r²SCAN+U+rVV10 and on the same k-points, another state, with a net moment of 4.0 μB per formula unit, has a gap that is 0.23 eV narrower.", "The electrons with a U may settle in several states, and this is the lowest that a search found in this cell."]}, "run_times": {"this_property": ["r²SCAN+U+rVV10 single point with electric field gradients (22 atoms, 54 k-points, spin-polarised): 16 s on 16 vCPUs (AMD EPYC).", "r²SCAN+U+rVV10 single point (22 atoms, 54 k-points, spin-polarised): 66 s on 16 vCPUs (Intel Xeon).", "Together these used 22 vCPU-minutes."]}}